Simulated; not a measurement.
{"formula": "Li4MnGeO6", "space_group": "C2", "property": "electric field gradients and quadrupole couplings", "method": {"name": "r²SCAN+U (U = 1.7 eV on Mn)", "program": "dft", "known_error": "In our tests on 74 crystals, none a known magnet or with a U, 83 quadrupole couplings lay typically 10% from the measured ones, but small ones can be far off, and in four salts with nearly degenerate d orbitals Fe's Mössbauer splittings were mostly 1.6 to 3 times too large."}, "notes": ["The gradients are for atoms at rest. Vzz is the tensor's principal value of largest size. A coupling is the size of eQVzz/h, for the isotope's tabulated quadrupole moment Q (Stone, IAEA, INDC(NDS)-0833, 2021). A site's number counts its element's sites in the structure's order.", "The gradients are those of the magnetic state, whose order, uneven filling of the orbitals or slight distortion can give a site a gradient or an asymmetry that the structure's symmetry forbids. Where it makes a site's atoms differ, the largest is given. An NQR line leaves out the hyperfine field of that order, which would split it.", "The remaining notes are on the crystal's structure and ground state.", "In our tests on oxides, the gap in r²SCAN with a U missed measured ones by 0.5 eV on average, and was about as often too wide as too narrow.", "r²SCAN+U can choose the wrong magnetic order, or give one to a crystal that really has none."], "caution": "Some of these results are doubtful; see the notes after them.", "structure": {"cell": {"a": 4.937, "b": 8.535, "c": 5.023, "beta": 109.43}, "sites": [["Li", "2a", 0, 0, 0], ["Li", "2a", 0, 0.3214, 0], ["Li", "2a", 0, 0.6545, 0], ["Li", "2b", 0, 0.1597, 0.5], ["Mn", "2b", 0, 0.4922, 0.5], ["Ge", "2b", 0, 0.8266, 0.5], ["O", "4c", 0.216, 0.6605, 0.726], ["O", "4c", 0.2441, 0.839, 0.2776], ["O", "4c", 0.2459, 0.4797, 0.277]], "relaxed_in": "r²SCAN+U (U = 1.7 eV on Mn)", "starting_structure": "a calculated one from the Open Quantum Materials Database"}, "values": {"sites": {"Li1": {"Vzz_1e21_V_per_m2": 0.085, "asymmetry": 0.17, "isotope": "7Li", "quadrupole_coupling_size_MHz": 0.083, "highest_NQR_line_MHz": 0.041}, "Li2": {"Vzz_1e21_V_per_m2": 0.075, "asymmetry": 0.09, "isotope": "7Li", "quadrupole_coupling_size_MHz": 0.073, "highest_NQR_line_MHz": 0.037}, "Li3": {"Vzz_1e21_V_per_m2": -0.139, "asymmetry": 0.05, "isotope": "7Li", "quadrupole_coupling_size_MHz": 0.135, "highest_NQR_line_MHz": 0.067}, "Li4": {"Vzz_1e21_V_per_m2": -0.02, "asymmetry": 0.84, "isotope": "7Li", "quadrupole_coupling_size_MHz": 0.019, "highest_NQR_line_MHz": 0.011}, "Mn": {"Vzz_1e21_V_per_m2": 0.71, "asymmetry": 0.28, "Vzz_axis": "at 54° to its shortest bond (to O)", "isotope": "55Mn", "quadrupole_coupling_size_MHz": 5.7, "highest_NQR_line_MHz": 1.69}, "Ge": {"Vzz_1e21_V_per_m2": 0.95, "asymmetry": 0.44, "isotope": "73Ge", "quadrupole_coupling_size_MHz": 4.5, "highest_NQR_line_MHz": 0.739}, "O1": {"Vzz_1e21_V_per_m2": -6.87, "asymmetry": 0.54, "isotope": "17O", "quadrupole_coupling_size_MHz": 4.25, "highest_NQR_line_MHz": 1.21}, "O2": {"Vzz_1e21_V_per_m2": -6.99, "asymmetry": 0.64, "isotope": "17O", "quadrupole_coupling_size_MHz": 4.33, "highest_NQR_line_MHz": 1.22}, "O3": {"Vzz_1e21_V_per_m2": -6.88, "asymmetry": 0.62, "isotope": "17O", "quadrupole_coupling_size_MHz": 4.26, "highest_NQR_line_MHz": 1.2}}}, "ground_state": {"method": "r²SCAN+U", "program": "dft", "energy_above_hull_meV_per_atom": 1, "magnetic_order": "antiferromagnetic"}, "notes_on_the_results": {"notes": ["By Löwdin's projections, Mn's d orbitals hold 4.99 electrons, and dxy + dx²−y² − (dxz + dyz)/2 − dz² is 0.00, with z along the axis of Vzz. These counts move charge from anions to cations, so they compare only between sites with like neighbours, and to about 0.03 electron. A positive imbalance makes Vzz more positive, but uneven p orbitals, which aren't counted, often outweigh it.", "Where the asymmetry is near 1, Vzz's sign and axis say little."]}, "run_times": {"this_property": ["r²SCAN+U single point with electric field gradients (24 atoms, 256 k-points, spin-polarised): 73 s on 16 vCPUs (Intel Xeon).", "r²SCAN+U single point (24 atoms, 256 k-points, spin-polarised): 29 s on 16 vCPUs (AMD EPYC).", "Together these used 27 vCPU-minutes."]}}